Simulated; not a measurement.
{"property": "segregation of a dopant, solute or vacancy to a planar fault", "host": "Cu", "host_structure": "fcc", "fault": "extrinsic stacking fault on (1 1 1)", "guest": "Se on a site of Cu", "series": ["Guests on sites of Cu at the extrinsic stacking fault on (1 1 1) in fcc Cu"], "definition": "A segregation energy is that of the cell with the guest at a site, less that with it at the reference, 12.4 Å from the fault's middle. A negative one means that the fault binds the guest.", "method": "r²SCAN, with plane waves and PAW, in a fixed periodic cell of 156 sites, in which the faults lie 27 Å apart and the guest 8.8 Å from its images. The learned potential PET-MAD, which knows no charge, relaxed 15 starts, with the guest or its neighbours pushed off each site. r²SCAN relaxed every atom, from each ideal site, keeping each start's symmetry. The plane waves faded out smoothly about a cutoff of 450 eV, with Gaussian smearing of 0.2 eV, and energies are taken to zero width. It was relaxed on 4×4×1 k-points, and its energy is on 7×7×2. The DFT code's search for lower electronic states ran on each final structure, on the coarser mesh, and included magnetic ones. PBEsol and RPBE repeated the main sites as single points on r²SCAN's structures, at 360 and 360 eV. The structures were scaled by 0.997 for PBEsol and 1.027 for RPBE, which brings the pure host to that functional's own volume. There is no spin–orbit coupling, and no vibration or temperature. Neighbours are listed out to 3.08 Å, or to 1.22 times the nearest one's distance if that is more.", "known_errors": "No segregation energy has been checked directly. The changes that they imply in an intrinsic fault's energy missed their check against four measured alloys of Cu and Ag, with 5 to 10% of solute: all fell, as measured, but the median error was 75% (8 mJ/m²), and the three of Cu fell too far. Wider or longer cells, or denser k-meshes, moved the energies of ten substitutional solutes in nonmagnetic elemental metals by 0.005 eV (5%) on average, and at most by 0.02. Larger cells weren't tried in compounds. A search with three times the starts and no symmetry changed one of 13 cases drawn at random, none of them an interstitial, by over 0.01 eV. That was Ni in TiN, by 0.06, which can leave its site in several directions. A metal's expansion is an estimate, corrected by the finer mesh's stress and a guessed stiffness, and can differ by 0.05 Å from its relaxed structure's.", "segregation_energy_on_the_site_nearest_the_fault's_middle_eV": {"r2SCAN": -0.161, "PBEsol": -0.165, "RPBE": -0.123}, "agreement": "The methods agree on the sign. They span 0.042, or 28% of their mean size.", "sites": [{"height_ang": 0.0, "segregation_energy_eV": {"r2SCAN": -0.161, "PBEsol": -0.165, "RPBE": -0.123}, "r2SCAN": {"without_the_guest": {"stacking": "cubic", "neighbours_ang": "12 Cu at 2.529", "bader_charge_e": 0.0}, "neighbours_ang": "6 Cu at 2.584, 6 Cu at 2.603", "move_off_the_site_ang": 0.0, "bader_charge_e": -0.54, "segregation_on_the_coarser_mesh_eV": -0.142}}, {"height_ang": -2.07, "segregation_energy_eV": {"r2SCAN": -0.096, "PBEsol": -0.096, "RPBE": -0.077}, "r2SCAN": {"without_the_guest": {"stacking": "hexagonal", "neighbours_ang": "12 Cu at 2.530", "bader_charge_e": 0.0}, "neighbours_ang": "6 Cu at 2.587, 6 Cu at 2.601", "move_off_the_site_ang": 0.0, "bader_charge_e": -0.54, "segregation_on_the_coarser_mesh_eV": -0.076}}, {"height_ang": -4.14, "segregation_energy_eV": {"r2SCAN": -0.087}, "r2SCAN": {"without_the_guest": {"stacking": "cubic", "neighbours_ang": "9 Cu at 2.528, 3 Cu at 2.532", "bader_charge_e": 0.0}, "neighbours_ang": "6 Cu at 2.585, 3 Cu at 2.596, 3 Cu at 2.610", "move_off_the_site_ang": 0.01, "bader_charge_e": -0.54, "segregation_on_the_coarser_mesh_eV": -0.074}}, {"height_ang": -10.33, "segregation_energy_eV": {"r2SCAN": 0.0}, "r2SCAN": {"without_the_guest": {"stacking": "cubic", "neighbours_ang": "12 Cu at 2.528", "bader_charge_e": 0.0}, "neighbours_ang": "6 Cu at 2.585, 6 Cu at 2.603", "move_off_the_site_ang": 0.0, "bader_charge_e": -0.54, "segregation_on_the_coarser_mesh_eV": 0.004}}, {"height_ang": -12.39, "role": "the reference", "stands_at_eV": 0.0, "r2SCAN": {"without_the_guest": {"stacking": "cubic", "neighbours_ang": "12 Cu at 2.528", "bader_charge_e": 0.0}, "neighbours_ang": "6 Cu at 2.585, 6 Cu at 2.603", "move_off_the_site_ang": 0.0, "bader_charge_e": -0.54}}], "change_in_the_fault's_energy_for_each_percent_of_those_sites_mJ_per_m2": {"about": "It's an estimate for dilute guests spread at random, with no segregation. One part sums the energies on the 5 atomic planes of Cu nearest the fault, and is uncertain by about 0.7, from the reference alone. The other is from the fault's own stress, as each per cent changes the lattice by +0.227%, taken as alike along all axes.", "r2SCAN": -14.6, "its_parts": {"from_the_sites": -15.3, "from_the_lattice": 0.7}}, "relaxation_volume_at_the_reference_from_the_cell's_pressure_r2SCAN_ang3": 7.8, "clean_fault_r2SCAN": {"energy_mJ_per_m2": 52.7, "expansion_along_the_normal_ang": 0.01, "volume_for_each_site_ang3": 11.43}, "perfect_crystal_r2SCAN": {"space_group": "Fm-3m (225)", "unstrained_cell_to_which_the_indices_refer": {"a_ang": 3.576, "b_ang": 3.576, "c_ang": 3.576, "alpha": 90.0, "beta": 90.0, "gamma": 90.0}, "bulk_modulus_at_fixed_shape_and_sites_GPa": 162}, "structures_r2SCAN": {"about": "The atoms are those nearest the guest, in Å from it, with z along the fault's normal.", "cell_ang": [[7.585, -4.379, 0.0], [0.0, 8.759, 0.0], [0.0, 0.0, 26.848]], "at_a_height_of_0.0_ang": ["Se 0.000 0.000 0.000", "Cu 1.292 2.238 0.000", "Cu 2.584 0.000 0.000", "Cu -1.292 -2.238 0.000", "Cu 1.292 -2.238 0.000", "Cu -2.584 0.000 0.000", "Cu -1.292 2.238 0.000", "Cu -1.292 -0.746 -2.133", "Cu 0.000 1.492 -2.133", "Cu -1.292 0.746 2.133", "Cu 1.292 -0.746 -2.133", "Cu 0.000 -1.492 2.133", "Cu 1.292 0.746 2.133", "Cu -2.541 -1.467 2.096", "Cu 2.541 1.467 -2.096", "Cu 2.541 -1.467 2.096", "Cu 0.000 -2.934 -2.096", "Cu 0.000 2.934 2.096", "Cu -2.541 1.467 -2.096", "Cu 0.000 0.000 -4.161", "Cu 0.000 0.000 4.161", "Cu 3.793 2.190 0.000", "Cu 0.000 4.379 0.000", "Cu 3.793 -2.190 0.000", "Cu -1.266 3.652 -2.083", "Cu -2.530 2.923 2.083", "Cu 2.530 -2.923 -2.083", "Cu 1.266 -3.652 2.083"], "at_the_reference": ["Se 0.000 0.000 0.000", "Cu 1.293 2.239 0.000", "Cu 2.585 0.000 0.000", "Cu -1.293 -2.239 0.000", "Cu 1.293 -2.239 0.000", "Cu -2.585 0.000 0.000", "Cu -1.293 2.239 0.000", "Cu 1.294 0.747 -2.131", "Cu 0.000 -1.494 -2.131", "Cu -1.294 0.747 -2.131", "Cu -1.294 -0.747 2.132", "Cu 1.294 -0.747 2.132", "Cu 0.000 1.494 2.132", "Cu 2.541 1.467 2.092", "Cu -2.541 -1.467 -2.092", "Cu 0.000 -2.934 2.092", "Cu 2.541 -1.467 -2.092", "Cu -2.541 1.467 2.092", "Cu 0.000 2.934 -2.092", "Cu 3.793 2.190 0.000", "Cu 0.000 -4.379 0.000", "Cu -3.793 2.190 0.000", "Cu 1.266 -3.653 -2.081", "Cu -2.531 2.923 -2.081", "Cu 2.530 -2.923 2.081", "Cu -1.266 3.653 2.081", "Cu 1.266 0.731 4.160", "Cu -1.266 -0.731 -4.160", "Cu 0.000 -1.462 4.160", "Cu 1.266 -0.731 -4.160"]}, "run_times": ["r²SCAN relaxation of the perfect crystal, in the DFT code (1 atoms): 12 s on 8 vCPUs (AMD EPYC).", "r²SCAN relaxation of a fault, with single points of it and of the perfect crystal, in the DFT code (13 atoms): 270 s on 16 vCPUs (AMD EPYC).", "a search of a guest's sites and forms on the learned potential PET-MAD (156 atoms): 62 s on 16 vCPUs (AMD EPYC).", "r²SCAN runs of the wide cell without a guest, in the DFT code, 2 runs (156 atoms): 61 to 492 s each on 16 vCPUs (AMD EPYC 9R45, Intel Xeon).", "r²SCAN relaxation and single point of a guest at one site, in the DFT code, 5 runs (156 atoms): 896 to 2,968 s each on 16 vCPUs (AMD EPYC 9755, AMD EPYC 9R45, Intel Xeon, Intel Xeon 6975P-C).", "PBEsol search for the perfect crystal's volume, in the DFT code (1 atoms): 4 s on 8 vCPUs (AMD EPYC).", "PBEsol single points on r²SCAN's structures, in the DFT code, 3 runs (156 atoms): 713 to 2,062 s each on 16 vCPUs (AMD EPYC 9755, Intel Xeon, Intel Xeon 6975P-C).", "RPBE search for the perfect crystal's volume, in the DFT code (1 atoms): 6 s on 8 vCPUs (AMD EPYC).", "RPBE single points on r²SCAN's structures, in the DFT code, 3 runs (156 atoms): 304 to 1,827 s each on 16 vCPUs (AMD EPYC, AMD EPYC 9755, Intel Xeon)."]}